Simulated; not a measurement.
{"title": "The residual resistivity of Os2Al3 (Os2Al3 type) with Os on sites of Al, 6.0 for each 100 of all its sites, which is 10% of its Al sites", "composition, at.%": {"Al": 54.0, "Os": 46.0}, "the perfect crystal": "Os2Al3 (Os2Al3 type), I4/mmm (139)", "series": ["The residual resistivity of Os2Al3 (Os2Al3 type) with Os on sites of Al", "The residual resistivity of Os2Al3 (Os2Al3 type) with defects, about 6 for each 100 of all the crystal's sites", "The residual resistivity of aluminides with the other element on sites of Al, about 6 for each 100 of all the crystal's sites"], "method": "The Kubo–Greenwood formula, summed by our own script on the levels and velocities of plane-wave PAW DFT in VASP 6.6.1, in PBEsol, r²SCAN and LDA, all on structures that PBEsol relaxed at 400 eV on 2×2×2 k-points. Each method has one self-consistent run on each cell, on 8 other inequivalent k-points, at 400 eV, with a Gaussian smearing of 0.1 eV and the PBE PAW datasets Al and Os. The moments are collinear and began parallel, but were free to turn over, and no other magnetic order was tried. Each spin's resistivity is fitted alone, and the two are combined in parallel, as if no spin flipped. PBEsol comes first, since r²SCAN tends to overestimate metals' moments. Since weak moments are easily lost, each run's charge first settled without spin, and moments of 1.2 μB on each Os then had 20 steps of plain mixing, before Pulay's. The last relaxations began in the same way. The perfect crystal was run without spin. A periodic cell conducts perfectly by itself, so each one's conductivity, as a mean over directions, was summed with an added scattering rate η of 0.1 to 0.5 eV (a Lorentzian's half width), and fitted to 1/(ρ + aη) + cη. The result is the cells' mean ρ, and the extrapolation is our own. The atoms are at rest, so it leaves out phonons, as well as grain boundaries, surfaces, spin–orbit coupling and localisation beyond the cell.", "structures found by": "Three supercells of different shapes each had 120 Al and 80 Os sites. In each, 12 random Al atoms were replaced by Os. Each cell was shaken and relaxed on the learned potential PET-MAD, and PBEsol then relaxed its atoms and its cell. PBEsol relaxed it again with spin, both from there and from the unrelaxed sites, and the lower end was kept. The disorder is frozen in, and wasn't annealed. We didn't calculate whether the crystal would hold so much, or would hold it in this form, so a real film may instead have other defects, clusters or a second phase.", "our tests": "We compared about 680 of our results with about 3 defects for each 100 sites, in PBEsol, with the dilute limit by another method and program, which they needn't match exactly. In hosts with ample carriers, about 530 defects with no spin gave a median of 0.99 times that limit, with four fifths between 0.78 and 1.22 times, and all between 0.3 and 2.5. Another 70 weak scatterers, whose limit is under 5 µΩ·cm, gave 0.8 to 2.3 times, and 34 that were run with spin 0.2 to 1.9. In semimetals and other hosts with few carriers, 46 gave 0.1 to 3.3 times. That leaves out the cases that we call unresolved and ten whose guests lay in another place, and no larger amount was compared. The functionals share these errors, so their spread is no bound on them.", "lab check": "This method narrowly passed its lab check on crystals. r²SCAN (or PBEsol, for three with moments) was off by a factor of 1.32 on average, where our limit for passing is 1.35, against the measured residual resistivities of 21 crystals with 2 to 26% of vacancies or solutes. It gave 0.6 to 1.3 times the measured value, but 3.5 times for one nitride whose perfect crystal is unstable. It put in the right order all ten pairs that differ only in amount, and whose measured values differ by over 20%. None had interstitials or exchanged atoms, and none was of NiAl, TiN, Ru, Mo, Rh or Ir.", "doubts": ["Its moments began parallel, and its electrons' spins never flip. Unaligned moments or spin–orbit coupling could raise the value. r²SCAN tends to overestimate metals' moments.", "Some of these results are doubtful; see the notes after them."], "results": {"PBEsol": {"the residual resistivity, in µΩ·cm": 230, "the same from each cell alone, µΩ·cm": [278, 130, 283], "the same from η of 0.2 to 0.6 eV, µΩ·cm": 236, "the same for each spin alone, along the starting moments and against them, as a mean over the cells with spin, µΩ·cm": [460, 460], "the same for the perfect crystal, which should give zero, µΩ·cm": 1.8, "states at the Fermi level, per eV and atom": 0.42, "the perfect crystal's states there": 0.36, "mean and largest size of an atom's moment, μB": [0.02, 1.19], "each cell's net moment and the sum of its atoms' moments' sizes, μB": [[3.2, 3.4], [2.8, 3.1], [3.8, 4.4]]}, "r²SCAN": {"the residual resistivity, in µΩ·cm": 254, "the same from each cell alone, µΩ·cm": [294, 142, 325], "the same from η of 0.2 to 0.6 eV, µΩ·cm": 262, "the same for each spin alone, along the starting moments and against them, as a mean over the cells with spin, µΩ·cm": [510, 510], "the same for the perfect crystal, which should give zero, µΩ·cm": 2.3, "states at the Fermi level, per eV and atom": 0.35, "mean and largest size of an atom's moment, μB": [0.04, 1.45], "each cell's net moment and the sum of its atoms' moments' sizes, μB": [[4.7, 6.5], [6.6, 8.5], [8.0, 9.9]]}, "LDA": {"the residual resistivity, in µΩ·cm": 223, "the same from each cell alone, µΩ·cm": [269, 128, 274], "the same from η of 0.2 to 0.6 eV, µΩ·cm": 228, "the same for each spin alone, along the starting moments and against them, as a mean over the cells with spin, µΩ·cm": [440, 450], "the same for the perfect crystal, which should give zero, µΩ·cm": 1.8, "states at the Fermi level, per eV and atom": 0.43, "the perfect crystal's states there": 0.35, "mean and largest size of an atom's moment, μB": [0.01, 1.01], "each cell's net moment and the sum of its atoms' moments' sizes, μB": [[2.8, 2.9], [1.5, 2.2], [3.1, 3.4]]}}, "the methods' range, as % of their mean": 13, "the resistivity over the number of defects for each 100 of all the sites, µΩ·cm": {"PBEsol": 38, "r²SCAN": 42, "LDA": 37}, "the relaxed cells, in PBEsol": {"density, g/cm³": 12.3, "the perfect crystal's density, g/cm³": 11.2, "swelling over the perfect crystal with as many sites, % by volume (unsure by 0.5 points or more)": 0.6, "the largest principal strain of any cell against the perfect crystal, at equal volumes, % (unsure by up to 2 points)": 1.6, "rms move of the atoms from their sites, Å": 0.09, "shortest and typical distance from an atom of the first element to the nearest of the second, Å": {"Os–Os": [2.48, 2.67], "Os–Al": [2.45, 2.52], "Al–Al": [2.62, 2.69]}}, "the first cell": {"vectors, Å": [[6.179, 12.391, 0.004], [-12.328, 6.181, 0.001], [0.001, 0.004, 14.376]], "atoms, Å": [["Al", -12.32, 6.19, 14.37], ["Al", 6.08, 12.42, 2.81], ["Al", -12.3, 6.18, 11.57], ["Al", -0.01, 15.49, 14.33], ["Al", -6.06, 3.16, 2.79], ["Al", -6.17, 3.12, 11.54], ["Al", -3.07, 3.09, 14.29], ["Al", -3.15, 3.08, 2.74], ["Al", -3.06, 3.08, 11.53], ["Al", -1.51, 1.56, 7.28], ["Al", -1.52, 1.54, 10.03], ["Al", -1.59, 1.56, 4.53], ["Al", 0.05, 3.12, 14.34], ["Al", 0.01, 3.1, 2.82], ["Al", 0.04, 3.09, 11.55], ["Al", -9.28, 6.15, 0.01], ["Al", -9.29, 6.17, 2.86], ["Al", -9.29, 6.15, 11.54], ["Al", -7.72, 4.63, 7.21], ["Al", -7.71, 4.65, 9.99], ["Al", -7.67, 4.65, 4.38], ["Al", -6.16, 6.16, 14.31], ["Al", -6.05, 6.14, 2.74], ["Al", -6.14, 6.17, 11.5], ["Al", -4.62, 4.62, 7.29], ["Al", -4.59, 4.66, 10.03], ["Al", -3.07, 6.19, 14.29], ["Al", -3.1, 6.18, 2.65], ["Al", -3.06, 6.22, 11.54], ["Al", -1.49, 4.58, 7.28], ["Al", -1.53, 4.65, 10.03], ["Al", -1.64, 4.62, 4.39], ["Al", -0.05, 6.09, 14.31], ["Al", -0.06, 6.17, 2.86], ["Al", 0.03, 6.2, 11.55], ["Al", 1.52, 4.63, 7.2], ["Al", 1.55, 4.64, 9.99], ["Al", 1.56, 4.7, 4.42], ["Al", -9.18, 12.32, 14.3], ["Al", 3.05, 6.23, 11.5], ["Al", -10.79, 7.74, 7.19], ["Al", -10.78, 7.72, 9.98], ["Al", -10.82, 7.71, 4.41], ["Al", -9.26, 9.25, 2.89], ["Al", -9.24, 9.27, 11.52], ["Al", -7.72, 7.73, 7.2], ["Al", -7.72, 7.69, 9.97], ["Al", -7.67, 7.67, 4.4], ["Al", -6.1, 9.2, 2.88], ["Al", -6.16, 9.24, 11.48], ["Al", -4.62, 7.77, 7.26], ["Al", -4.6, 7.72, 9.99], ["Al", -3.08, 9.26, 14.34], ["Al", -3.17, 9.21, 2.78], ["Al", -3.07, 9.26, 11.56], ["Al", -1.48, 7.82, 7.28], ["Al", -1.53, 7.74, 10.02], ["Al", -1.49, 7.84, 4.35], ["Al", 0.0, 9.29, 11.56], ["Al", 1.5, 7.76, 7.25], ["Al", 1.55, 7.78, 10.01], ["Al", 1.46, 7.76, 4.49], ["Al", 3.12, 9.3, 14.32], ["Al", 3.0, 9.15, 2.76], ["Al", 3.1, 9.29, 11.57], ["Al", -7.69, 10.82, 7.19], ["Al", -7.7, 10.85, 9.98], ["Al", -7.73, 10.86, 4.41], ["Al", -6.15, 12.36, 0.05], ["Al", -6.14, 12.42, 2.9], ["Al", -4.61, 10.82, 7.19], ["Al", -4.61, 10.78, 9.96], ["Al", -4.61, 10.79, 4.4], ["Al", -3.1, 12.39, 2.87], ["Al", -3.15, 12.4, 11.56], ["Al", -1.53, 10.84, 7.22], ["Al", -1.55, 10.85, 10.04], ["Al", -1.5, 10.74, 4.34], ["Al", -0.02, 12.43, 14.34], ["Al", 0.01, 12.39, 2.81], ["Al", 0.0, 12.4, 11.55], ["Al", 1.53, 10.85, 7.27], ["Al", 1.57, 10.84, 10.05], ["Al", 3.15, 12.45, 14.27], ["Al", 3.11, 12.4, 11.55], ["Al", 4.62, 10.85, 7.24], ["Al", 4.64, 10.84, 10.03], ["Al", 4.53, 10.88, 4.43], ["Al", -7.68, 13.93, 7.22], ["Al", -7.71, 13.94, 9.96], ["Al", -7.74, 13.93, 4.49], ["Al", -6.16, 15.54, 0.01], ["Al", -6.22, 15.5, 2.84], ["Al", -6.15, 15.47, 11.55], ["Al", -4.61, 13.95, 7.15], ["Al", -4.58, 14.0, 9.91], ["Al", -4.63, 13.96, 4.39], ["Al", -3.05, 15.56, 0.05], ["Al", -3.08, 15.52, 2.85], ["Al", -3.08, 15.52, 11.58], ["Al", -1.56, 13.95, 10.02], ["Al", -1.49, 13.96, 4.37], ["Al", 1.55, 13.94, 7.27], ["Al", 1.56, 13.94, 10.04], ["Al", 1.6, 13.95, 4.45], ["Al", -4.61, 17.02, 7.18], ["Al", -4.62, 17.01, 9.98], ["Al", -4.66, 17.05, 4.39], ["Os", 6.15, 12.39, 5.71], ["Os", -6.14, 18.56, 8.74], ["Os", -6.12, 3.13, 5.67], ["Os", -0.01, 15.47, 8.73], ["Os", -3.11, 3.13, 5.8], ["Os", -3.07, 3.09, 8.77], ["Os", -1.5, 1.55, 12.82], ["Os", -1.52, 1.6, 1.41], ["Os", -0.01, 3.12, 5.64], ["Os", 0.03, 3.09, 8.74], ["Os", -9.24, 6.17, 5.66], ["Os", -9.26, 6.17, 8.7], ["Os", -7.71, 4.66, 12.82], ["Os", -7.7, 4.66, 1.55], ["Os", -6.1, 6.15, 5.75], ["Os", -6.16, 6.18, 8.72], ["Os", -4.46, 4.78, 4.27], ["Os", -4.61, 4.66, 12.78], ["Os", -4.6, 4.62, 1.34], ["Os", -3.02, 6.22, 5.86], ["Os", -3.06, 6.2, 8.72], ["Os", -1.51, 4.64, 12.8], ["Os", -1.54, 4.61, 1.51], ["Os", -0.1, 6.2, 5.68], ["Os", 0.03, 6.2, 8.75], ["Os", 1.62, 4.62, 12.85], ["Os", 1.63, 4.66, 1.54], ["Os", 3.04, 6.4, 2.97], ["Os", 3.07, 6.21, 5.77], ["Os", 3.08, 6.19, 8.71], ["Os", -10.71, 7.76, 12.88], ["Os", -10.76, 7.76, 1.52], ["Os", -9.03, 9.32, 0.01], ["Os", -9.24, 9.27, 5.65], ["Os", -9.23, 9.28, 8.72], ["Os", -7.71, 7.72, 12.81], ["Os", -7.7, 7.7, 1.57], ["Os", -6.39, 9.31, 14.38], ["Os", -6.13, 9.22, 5.64], ["Os", -6.18, 9.28, 8.71], ["Os", -4.52, 7.52, 4.28], ["Os", -4.67, 7.77, 12.83], ["Os", -4.68, 7.76, 1.36], ["Os", -3.08, 9.24, 5.7], ["Os", -3.07, 9.31, 8.74], ["Os", -1.51, 7.77, 12.87], ["Os", -1.54, 7.73, 1.48], ["Os", 0.12, 9.33, 0.16], ["Os", 0.22, 9.34, 2.8], ["Os", 0.02, 9.33, 5.77], ["Os", 0.01, 9.32, 8.79], ["Os", 1.55, 7.75, 12.87], ["Os", 1.46, 7.55, 1.35], ["Os", 3.02, 9.34, 5.75], ["Os", 3.1, 9.29, 8.74], ["Os", -7.64, 10.88, 12.72], ["Os", -7.69, 10.85, 1.66], ["Os", -6.01, 12.49, 11.37], ["Os", -6.14, 12.36, 5.69], ["Os", -6.14, 12.37, 8.72], ["Os", -4.69, 10.81, 12.89], ["Os", -4.65, 10.82, 1.51], ["Os", -3.09, 12.42, 0.03], ["Os", -3.04, 12.38, 5.64], ["Os", -3.07, 12.4, 8.69], ["Os", -1.58, 10.85, 12.87], ["Os", -1.6, 10.81, 1.52], ["Os", 0.04, 12.34, 5.63], ["Os", -0.02, 12.41, 8.75], ["Os", 1.67, 10.88, 4.15], ["Os", 1.52, 10.83, 12.86], ["Os", 1.63, 11.0, 1.42], ["Os", 3.17, 12.55, 2.99], ["Os", 3.07, 12.43, 5.87], ["Os", 3.09, 12.39, 8.78], ["Os", 4.64, 10.83, 12.84], ["Os", 4.52, 10.82, 1.52], ["Os", -7.63, 13.86, 12.84], ["Os", -7.7, 13.9, 1.45], ["Os", -6.2, 15.5, 5.64], ["Os", -6.15, 15.49, 8.68], ["Os", -4.62, 13.95, 12.96], ["Os", -4.63, 13.95, 1.56], ["Os", -3.05, 15.48, 5.64], ["Os", -3.05, 15.47, 8.68], ["Os", -1.47, 13.92, 7.15], ["Os", -1.59, 13.94, 12.85], ["Os", -1.53, 13.94, 1.56], ["Os", 1.53, 13.95, 12.81], ["Os", 1.56, 13.92, 1.45], ["Os", -4.63, 17.01, 12.87], ["Os", -4.67, 17.05, 1.58]]}, "notes_on_the_results": {"doubts": ["In PBEsol, r²SCAN and LDA the cells differ so much that the value is over 15% unsure."]}, "run_times": ["relaxations with the learned potential PET-MAD, and not DFT, 4 runs (200 atoms): 29 to 34 s each on 4 vCPUs (AMD EPYC).", "PBEsol relaxation, in VASP, 11 runs (200 atoms): 738 to 17,025 s each on 32 vCPUs (AMD EPYC, Intel Xeon).", "r²SCAN single point with optical matrix elements, in VASP, 6 runs (200 atoms): 1,021 to 10,474 s each on 32 vCPUs (AMD EPYC, Intel Xeon).", "PBEsol single point with optical matrix elements, in VASP, 6 runs (200 atoms): 587 to 6,986 s each on 32 vCPUs (AMD EPYC, Intel Xeon).", "LDA single point with optical matrix elements, in VASP, 6 runs (200 atoms): 1,119 to 8,731 s each on 32 vCPUs (AMD EPYC)."]}